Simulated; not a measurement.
{"material": "amorphous SiO₂/largely crystalline HfO₂ with an oxide layer of 75% Sr and 25% Sn", "family": "dipole layers between amorphous silica and largely crystalline hafnia", "design": {"dopant": "Sr", "codopant": "Sn", "share": 25}, "added_cations_1e14_per_cm2": {"Sn": 1.81, "Sr": 5.44}, "method": "Learned potentials made this structure. NEP89 quenched the two films, and PET-MAD relaxed them, and then, with every mass set to 25 u, melted the middle of the stack at 5000 K, held it at 3200 K for 4.5 ps, cooled it to 1400 K in 9 ps and then to 100 K, and relaxed it. r²SCAN at 500 eV (PAW, Γ point, dipole correction) then relaxed it for up to 12 steps, towards 0.12 eV/Å. Atoms tagged 0 stayed where the potentials put them, and those tagged 2 moved as one body. The undoped stacks' and crystalline oxides' values were calculated beforehand in the DFT code, with the same PAW files. A threshold shift is the vacuum step of a blank, which is the same stack with a layer of HfO₂, less this stack's.", "check_against_measurements": "This method missed its check: for six elements, differences between mean shifts were 0.32 V off, where 0.25 was allowed and predicting no change gives 0.44. That supports a large change's direction, and not its size. The other quantities are unchecked. No measured shift was compared for Sn. Measured with Sr alone, in other stacks: the most negative of five caps of unknown dose (Kirsch et al., Applied Physics Letters, 2008), whose shifts were 0.25 to 0.6 V in size (Sivasubramani et al., VLSI Symposium 2007).", "limits": "There is no silicon channel, gate metal or fixed charge, and the layer was put at the interface by hand. The potentials have no explicit long-range electrostatics. PET-MAD's energies favour large dipoles more than r²SCAN's do, so it probably exaggerates differences between layers. The slab's free faces can set its gap. The melt's height is fixed by an assumed volume for each oxide, which the added thickness mostly repeats.", "note": "This is one small glass. Its step scatters from glass to glass by 0.6 to 1.2 V, depending on the layer, so only the mean of many is a prediction. A state's shares are as the DFT code divides it among the atoms, and another division would give other shares.", "zero_of_the_shifts": "The blank only adds HfO₂ to HfO₂, which should shift nothing, yet its vacuum step lies 0.26 ± 0.05 V from that of the stack with no layer, for an unknown cause. So the zero of these shifts is unsure by about that much, and those from the blank were mostly more negative than the measured ones.", "threshold_shift_of_all_cells_V": {"mean": -0.89, "standard_error": 0.088, "cells": 121, "mean_from_the_stack_with_no_layer": -0.623}, "r2SCAN": {"vacuum_step_hafnia_less_silica_eV": -0.57, "slab_gap_eV": 2.824, "highest_filled_state_shares": {"O": 0.95, "Si": 0.0, "Hf": 0.04, "Sr": 0.01, "Sn": 0.0}, "lowest_empty_state_shares": {"O": 0.58, "Si": 0.03, "Hf": 0.01, "Sr": 0.02, "Sn": 0.36}, "threshold_shift_V": -0.396, "largest_force_left_eV_per_angstrom": 0.103, "dopants": {"Sn": {"effective_coordination_number": 4.24, "oxygen_bond_angstrom": 1.987, "share_of_its_oxygens_on_Si": 0.38, "share_of_its_oxygens_on_Hf": 0.38}, "Sr": {"effective_coordination_number": 5.07, "oxygen_bond_angstrom": 2.501, "share_of_its_oxygens_on_Si": 0.38, "share_of_its_oxygens_on_Hf": 0.67}}, "Si_O_Si_bridges": 43, "oxygens_on_one_Si": 10, "O_O_bonds": 0}, "HSE06_on_that_structure": {"vacuum_step_hafnia_less_silica_eV": -0.66, "slab_gap_eV": 3.894}, "structure_from_the_learned_potentials": {"cell_angstrom": [10.5, 10.5, 29.0], "elements": "O Si Si Si O O O Si O O O O O O O Si O O Si Si O O Si O O Si O O Si O Si O Si O Si O O O Si O O O O O Si Si O O O Si O O O O Si O O Si O O O O O Si O Si O Si Si Si O O O O Hf O O O Hf Hf O Hf O Hf Hf O O Hf O O O O Hf O O O O Hf Hf O O O Hf O O Hf O O O O Hf O Hf Hf O O Hf Hf Hf O O O O O O O O O Hf O O Hf Hf Hf Hf O O O O Hf O O O O Sr O O O Sr O O Sr Sr O Sn O O Sr Sr O O Sn", "tags": "000101011001010100111011011100010111100000010000100101010111101011000101121212111112222212121112122222221121222112121211212212111121221211222111111111111111111111", "positions_angstrom": [[7.743, 0.365, 5.517], [9.655, 6.299, 8.136], [7.18, 1.645, 6.392], [8.544, 5.928, 10.795], [1.966, 5.513, 5.719], [3.078, 3.834, 9.798], [10.245, 7.582, 7.351], [2.007, 8.935, 10.223], [0.898, 10.028, 10.648], [6.762, 8.245, 5.322], [7.498, 1.3, 7.97], [7.628, 1.328, 12.098], [8.402, 5.485, 7.485], [8.637, 8.223, 14.313], [0.429, 5.288, 8.057], [8.374, 0.253, 11.146], [3.124, 0.401, 6.743], [3.268, 7.054, 7.481], [0.718, 6.868, 12.034], [4.187, 3.544, 10.957], [7.053, 6.538, 11.101], [9.973, 4.476, 5.765], [5.459, 6.347, 11.072], [9.139, 6.796, 9.549], [5.882, 6.712, 7.31], [1.393, 4.739, 14.06], [10.47, 10.106, 14.368], [7.336, 10.107, 10.069], [1.796, 0.036, 7.613], [5.55, 1.588, 6.192], [4.544, 6.226, 8.068], [1.413, 7.466, 10.656], [3.195, 3.532, 8.16], [8.493, 4.371, 10.712], [2.103, 2.039, 12.612], [2.38, 0.628, 13.254], [1.29, 3.122, 13.514], [1.057, 1.199, 8.508], [6.973, 10.341, 8.519], [4.412, 6.795, 5.183], [4.245, 4.676, 7.686], [9.366, 8.758, 5.331], [4.045, 2.17, 8.268], [4.926, 7.406, 12.176], [7.913, 9.271, 5.912], [8.308, 4.665, 6.088], [7.144, 5.593, 5.284], [2.264, 9.379, 8.659], [5.35, 2.416, 10.693], [2.872, 6.86, 5.904], [5.365, 10.351, 8.161], [4.766, 6.588, 9.624], [7.734, 9.245, 7.56], [3.332, 9.185, 11.125], [6.051, 6.814, 5.698], [1.234, 2.035, 11.187], [7.751, 3.126, 6.062], [9.722, 8.993, 13.449], [9.48, 1.147, 10.329], [0.614, 8.142, 13.077], [3.533, 2.783, 12.274], [1.903, 3.441, 7.148], [9.677, 6.366, 11.934], [0.908, 4.65, 6.625], [4.916, 4.876, 11.514], [4.266, 8.875, 12.413], [0.64, 10.018, 6.642], [0.274, 8.526, 6.151], [4.538, 0.976, 7.31], [0.582, 1.005, 10.091], [1.712, 7.989, 5.513], [9.032, 9.626, 12.098], [10.405, 4.971, 14.568], [2.095, 5.863, 21.996], [10.214, 2.416, 19.686], [10.068, 2.368, 21.789], [0.69, 2.188, 17.979], [2.096, 9.364, 21.999], [4.591, 2.4, 19.613], [4.29, 5.95, 19.684], [7.228, 4.226, 16.425], [10.02, 5.745, 19.54], [3.175, 7.66, 19.965], [3.561, 9.362, 23.396], [6.226, 0.619, 22.294], [7.341, 2.37, 21.997], [4.813, 5.868, 21.812], [6.226, 7.617, 22.294], [3.526, 2.118, 17.902], [4.856, 0.616, 23.769], [6.275, 2.377, 18.235], [7.672, 4.119, 23.813], [9.95, 9.547, 19.631], [6.033, 4.079, 20.204], [0.738, 4.177, 20.139], [7.338, 9.369, 21.999], [3.242, 6.291, 17.848], [3.561, 2.362, 23.396], [8.818, 2.368, 23.377], [10.11, 7.618, 23.744], [7.67, 0.62, 23.812], [10.067, 5.867, 21.789], [3.56, 5.862, 23.394], [4.813, 9.368, 21.813], [0.359, 7.648, 19.989], [1.947, 9.634, 14.763], [2.413, 7.612, 23.812], [8.849, 0.914, 19.367], [2.413, 4.113, 23.812], [4.857, 7.614, 23.769], [0.981, 0.613, 22.277], [5.829, 7.651, 20.106], [1.859, 7.741, 18.093], [0.981, 4.112, 22.274], [0.552, 9.54, 18.033], [2.413, 0.612, 23.817], [7.062, 4.318, 18.487], [8.818, 5.866, 23.376], [2.19, 0.658, 18.219], [3.456, 0.658, 19.943], [10.112, 4.114, 23.745], [8.231, 9.046, 18.695], [10.109, 0.617, 23.745], [4.857, 4.116, 23.77], [5.734, 9.455, 18.123], [4.814, 2.369, 21.813], [5.99, 0.584, 20.179], [5.71, 5.817, 18.234], [4.403, 9.35, 19.736], [3.513, 4.123, 19.664], [2.096, 2.361, 21.998], [6.789, 7.628, 18.214], [0.981, 7.614, 22.274], [8.817, 9.367, 23.377], [7.097, 0.437, 18.493], [7.34, 5.868, 21.997], [0.485, 6.071, 17.868], [8.274, 6.207, 18.529], [7.671, 7.617, 23.811], [6.226, 4.118, 22.295], [10.066, 9.367, 21.789], [3.144, 9.366, 18.118], [0.802, 0.619, 20.14], [8.883, 3.868, 19.222], [8.963, 6.265, 15.85], [5.642, 1.773, 14.342], [1.629, 5.686, 12.68], [6.581, 7.528, 16.262], [4.057, 6.712, 15.581], [5.44, 10.012, 12.511], [7.539, 0.73, 16.473], [10.104, 1.248, 16.022], [6.644, 9.451, 14.903], [1.999, 0.476, 16.139], [7.07, 2.476, 15.55], [8.705, 2.491, 14.552], [1.967, 8.06, 16.041], [9.453, 3.26, 12.474], [2.188, 4.132, 17.474], [3.67, 8.754, 13.921], [2.602, 4.875, 15.088], [5.664, 1.478, 12.394]]}, "structure_after_r2SCAN": {"cell_angstrom": [10.5, 10.5, 29.0], "elements": "O Si Si Si O O O Si O O O O O O O Si O O Si Si O O Si O O Si O O Si O Si O Si O Si O O O Si O O O O O Si Si O O O Si O O O O Si O O Si O O O O O Si O Si O Si Si Si O O O O Hf O O O Hf Hf O Hf O Hf Hf O O Hf O O O O Hf O O O O Hf Hf O O O Hf O O Hf O O O O Hf O Hf Hf O O Hf Hf Hf O O O O O O O O O Hf O O Hf Hf Hf Hf O O O O Hf O O O O Sr O O O Sr O O Sr Sr O Sn O O Sr Sr O O Sn", "tags": "000101011001010100111011011100010111100000010000100101010111101011000101121212111112222212121112122222221121222112121211212212111121221211222111111111111111111111", "positions_angstrom": [[7.743, 0.365, 5.517], [9.655, 6.299, 8.136], [7.18, 1.645, 6.392], [8.464, 6.01, 10.803], [1.966, 5.513, 5.719], [3.055, 3.907, 9.763], [10.245, 7.582, 7.351], [1.922, 8.984, 10.208], [0.835, 10.096, 10.628], [6.762, 8.245, 5.322], [7.498, 1.3, 7.97], [7.571, 1.322, 12.128], [8.402, 5.485, 7.485], [8.539, 8.475, 14.306], [0.429, 5.288, 8.057], [8.308, 0.294, 11.108], [3.124, 0.401, 6.743], [3.268, 7.054, 7.481], [0.599, 6.986, 12.01], [4.155, 3.672, 10.939], [6.996, 6.674, 11.091], [9.973, 4.476, 5.765], [5.406, 6.465, 11.072], [9.112, 6.802, 9.534], [5.882, 6.712, 7.31], [1.297, 4.852, 13.977], [10.309, 10.432, 14.018], [7.25, 10.148, 10.068], [1.796, 0.036, 7.613], [5.55, 1.588, 6.192], [4.544, 6.226, 8.068], [1.284, 7.536, 10.615], [3.195, 3.532, 8.16], [8.385, 4.451, 10.764], [2.021, 2.218, 12.5], [2.36, 0.794, 13.081], [1.154, 3.258, 13.399], [1.057, 1.199, 8.508], [6.973, 10.341, 8.519], [4.412, 6.795, 5.183], [4.245, 4.676, 7.686], [9.366, 8.758, 5.331], [4.045, 2.17, 8.268], [4.847, 7.517, 12.17], [7.913, 9.271, 5.912], [8.308, 4.665, 6.088], [7.144, 5.593, 5.284], [2.264, 9.379, 8.659], [5.303, 2.528, 10.669], [2.872, 6.86, 5.904], [5.365, 10.351, 8.161], [4.731, 6.648, 9.609], [7.734, 9.245, 7.56], [3.24, 9.228, 11.094], [6.051, 6.814, 5.698], [1.165, 2.157, 11.083], [7.751, 3.126, 6.062], [9.606, 9.136, 13.338], [9.409, 1.196, 10.297], [0.502, 8.271, 13.034], [3.438, 2.986, 12.23], [1.903, 3.441, 7.148], [9.553, 6.491, 11.954], [0.908, 4.65, 6.625], [4.907, 4.983, 11.51], [4.162, 8.982, 12.386], [0.64, 10.018, 6.642], [0.274, 8.526, 6.151], [4.538, 0.976, 7.31], [0.518, 1.067, 10.066], [1.712, 7.989, 5.513], [8.922, 9.563, 11.924], [10.355, 5.09, 14.608], [1.462, 6.294, 21.722], [9.63, 2.819, 19.394], [9.435, 2.799, 21.516], [0.117, 2.533, 17.696], [1.463, 9.795, 21.725], [4.021, 2.807, 19.326], [3.683, 6.344, 19.423], [6.609, 4.689, 16.131], [9.44, 6.154, 19.292], [2.579, 8.064, 19.711], [2.929, 9.794, 23.122], [5.593, 1.051, 22.02], [6.708, 2.802, 21.723], [4.181, 6.3, 21.538], [5.593, 8.049, 22.021], [2.97, 2.548, 17.637], [4.224, 1.048, 23.495], [5.794, 2.744, 17.777], [7.039, 4.551, 23.539], [9.403, 9.961, 19.375], [5.474, 4.431, 19.878], [0.127, 4.586, 19.866], [6.706, 9.8, 21.726], [2.603, 6.624, 17.652], [2.929, 2.793, 23.122], [8.185, 2.799, 23.103], [9.478, 8.049, 23.47], [7.037, 1.052, 23.538], [9.434, 6.298, 21.515], [2.928, 6.294, 23.12], [4.18, 9.799, 21.539], [-0.212, 8.06, 19.73], [1.746, 9.944, 14.586], [1.781, 8.043, 23.539], [8.28, 1.302, 19.149], [1.781, 4.544, 23.538], [4.224, 8.045, 23.496], [0.349, 1.044, 22.003], [5.222, 8.052, 19.856], [1.293, 8.128, 17.835], [0.349, 4.544, 22.001], [-0.041, 9.957, 17.733], [1.78, 1.043, 23.543], [6.492, 4.767, 18.188], [8.185, 6.298, 23.103], [1.655, 1.075, 17.978], [2.888, 1.078, 19.68], [9.479, 4.546, 23.471], [7.661, 9.427, 18.518], [9.476, 1.048, 23.471], [4.224, 4.547, 23.497], [5.163, 9.816, 17.869], [4.182, 2.801, 21.54], [5.403, 1.064, 19.891], [5.093, 6.252, 17.933], [3.812, 9.738, 19.475], [2.928, 4.51, 19.438], [1.463, 2.792, 21.725], [6.248, 8.022, 17.999], [0.348, 8.045, 22.001], [8.184, 9.798, 23.103], [6.555, 0.768, 18.275], [6.708, 6.299, 21.724], [-0.157, 6.514, 17.588], [7.646, 6.584, 18.43], [7.039, 8.048, 23.537], [5.593, 4.55, 22.021], [9.434, 9.798, 21.516], [2.556, 9.764, 17.893], [0.233, 1.032, 19.87], [8.356, 4.242, 18.758], [8.618, 6.389, 15.614], [5.39, 1.911, 14.247], [1.513, 5.798, 12.61], [6.223, 7.836, 16.055], [3.808, 6.925, 15.548], [5.335, 10.123, 12.399], [7.136, 0.947, 16.309], [9.614, 1.296, 15.868], [6.435, 9.692, 14.718], [1.595, 0.82, 15.906], [6.584, 2.783, 15.604], [8.256, 2.881, 14.626], [1.565, 8.382, 15.827], [9.26, 3.31, 12.564], [1.545, 4.513, 17.19], [3.541, 8.943, 13.879], [2.536, 4.999, 14.955], [5.594, 1.578, 12.348]]}, "run_times": ["melt and quench of 2 cells with the learned potential PET-MAD, 64 runs (162 atoms): 2,131 to 4,715 s each on 4 vCPUs (AMD EPYC, Intel Xeon).", "r²SCAN relaxation, 127 runs (162 atoms): 116 to 2,075 s each on 16 vCPUs (AMD EPYC, Intel Xeon).", "HSE06 single point, 3 runs (162 atoms): 518 to 958 s each on 16 vCPUs (AMD EPYC)."]}